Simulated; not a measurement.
{"material": "amorphous Si₀.₇Zn₀.₃O₁.₇ on 3C-SiC", "family": "amorphous insulators on silicon, germanium and other cubic channels", "design": {"channel": "3C-SiC", "host": "Si", "guest": "Zn", "share": 0.3, "nitrogen": 0}, "what": "one cell of amorphous Si₀.₇Zn₀.₃O₁.₇", "formula": "Zn13O75Si31", "method": "Quenched from the melt with the learned potential PET-MAD, which also gave the vibrations, and relaxed with its cell in r²SCAN (our DFT code). The gap with vibrations is from one snapshot, so its difference from the gap at rest is noisy. A gap is at Γ. It passes over one filled level for every 20 anions, and up to as many empty ones that are spread over fewer than ten atoms. The optical permittivity is from r²SCAN in VASP.", "check_against_measurements": {"summary": "This method failed its check, against internal photoemission from one group on 12 channels and photoemission from seven groups on silicon. Between channels, a change in the insulator's conduction edge over the channel's valence edge was 0.68 eV off (root mean square), where 0.5 was allowed and predicting no change gives 0.70. A change of insulator was 0.69 eV off for electrons, against 0.64, and 0.87 for holes, against 0.92. Without silica, both were about twice as far off as predicting no change. Against internal photoemission, the conduction edges of insulators other than silica lay 0.5 eV too low on silicon, on average, and 0.5 eV too high on germanium. Barriers for holes were 0.7 eV too high on average, and Al₂O₃'s and HfO₂'s on silicon 0.9 to 2.3 eV too high. Nine of the alloy channels weren't compared, SiGe among them. The channel's gap, which the barrier for electrons subtracts, is unchecked, as are the density, the permittivity and the bonds.", "properties": {}}, "caveats": ["By our own rule, a cell is partly crystallised if its cations' strongest Bragg peak is over half a perfect crystal's. Glassy ones have 0.15 to 0.4 of it, and some lie between.", "The hybrid's gaps of these glasses can miss those of real films by about 2 eV either way. Silica's is 9.9 eV against a measured 8.9 (Afanas'ev and Stesmans, 2000)."], "quench_ps": 14.4, "partly_crystallised": false, "density_g_cm3": 2.992, "optical_permittivity_zz": 2.468, "gap_ev": {"r2scan": 4.139, "hse06": 5.457, "dielectric_dependent_pbe0": 7.849, "dielectric_dependent_pbe0_with_vibrations": 7.587}, "cations": {"Si": {"anions_around": 4.0, "median_bond_angstrom": 1.622}, "Zn": {"anions_around": 3.923, "median_bond_angstrom": 1.96}}, "largest_force_left_ev_angstrom": 0.055, "structure_from_learned_potential": {"lattice_angstrom": [[11.807, 0.0, 0.0], [0.0, 11.807, 0.0], [0.0, 0.0, 11.807]], "sites_fractional": [["Si", 0.8777, 0.3257, 0.4676], ["O", 0.0627, 0.9426, 0.728], ["Si", 0.8782, 0.4802, 0.2828], ["O", 0.3531, 0.1256, 0.5689], ["O", 0.6217, 0.1834, 0.6358], ["O", 0.0089, 0.4211, 0.7715], ["O", 0.1919, 0.5822, 0.0331], ["Si", 0.5093, 0.3881, 0.3623], ["O", 0.013, 0.4992, 0.3031], ["Si", 0.6028, 0.8151, 0.2938], ["O", 0.377, 0.659, 0.1361], ["O", 0.9881, 0.9862, 0.4732], ["O", 0.3717, 0.4568, 0.0415], ["O", 0.6814, 0.7879, 0.8589], ["Zn", 0.6317, 0.3759, 0.8508], ["O", 0.6858, 0.4061, 0.0358], ["O", 0.5931, 0.3897, 0.2484], ["O", 0.1358, 0.577, 0.4763], ["O", 0.7752, 0.0372, 0.5094], ["O", 0.2035, 0.6905, 0.6507], ["O", 0.8492, 0.6302, 0.6917], ["O", 0.2502, 0.5097, 0.7835], ["O", 0.6696, 0.6317, 0.5743], ["O", 0.2071, 0.006, 0.4558], ["O", 0.2586, 0.4912, 0.2263], ["Si", 0.6446, 0.6655, 0.9141], ["Zn", 0.9765, 0.5992, 0.7789], ["O", 0.837, 0.0116, 0.2477], ["Si", 0.0992, 0.927, 0.4197], ["Si", 0.7191, 0.8882, 0.7726], ["Zn", 0.1099, 0.9559, 0.9993], ["O", 0.9826, 0.412, 0.5035], ["Zn", 0.6705, 0.0586, 0.202], ["O", 0.4114, 0.9205, 0.4889], ["O", 0.627, 0.9926, 0.7666], ["O", 0.7783, 0.3828, 0.767], ["Si", 0.3136, 0.9979, 0.5407], ["Si", 0.0791, 0.4665, 0.4188], ["O", 0.3164, 0.7161, 0.4586], ["O", 0.4683, 0.3681, 0.8661], ["O", 0.7342, 0.6294, 0.0159], ["Si", 0.5842, 0.1248, 0.7538], ["Si", 0.3327, 0.1783, 0.6949], ["O", 0.1005, 0.2381, 0.0029], ["Zn", 0.3381, 0.8566, 0.9267], ["O", 0.2235, 0.9519, 0.8779], ["O", 0.8455, 0.3582, 0.337], ["O", 0.0526, 0.6832, 0.8816], ["Si", 0.4727, 0.7449, 0.0865], ["O", 0.108, 0.9208, 0.2833], ["Si", 0.8439, 0.7065, 0.3592], ["O", 0.424, 0.8673, 0.0523], ["O", 0.9464, 0.7348, 0.2808], ["O", 0.6406, 0.1971, 0.8574], ["Si", 0.3929, 0.8161, 0.4001], ["Si", 0.1912, 0.9864, 0.7509], ["Si", 0.631, 0.3043, 0.5698], ["Zn", 0.5119, 0.6048, 0.5384], ["Si", 0.2145, 0.2019, 0.0734], ["Si", 0.191, 0.697, 0.5135], ["O", 0.6891, 0.2072, 0.1406], ["O", 0.92, 0.136, 0.0816], ["Si", 0.2898, 0.632, 0.7412], ["Si", 0.1626, 0.6916, 0.9558], ["Si", 0.951, 0.0113, 0.7697], ["O", 0.9003, 0.2634, 0.9022], ["O", 0.5049, 0.2847, 0.0692], ["O", 0.8614, 0.7338, 0.4932], ["O", 0.4887, 0.5078, 0.4169], ["O", 0.1127, 0.8027, 0.4784], ["O", 0.7338, 0.789, 0.3311], ["O", 0.1764, 0.3734, 0.3896], ["O", 0.5203, 0.7611, 0.3911], ["O", 0.7386, 0.8309, 0.65], ["O", 0.2098, 0.0653, 0.0954], ["O", 0.7487, 0.9994, 0.0505], ["O", 0.6364, 0.5585, 0.831], ["O", 0.3897, 0.3317, 0.3194], ["O", 0.8543, 0.4866, 0.15], ["Si", 0.9014, 0.0781, 0.5302], ["O", 0.8781, 0.4827, 0.9343], ["Zn", 0.1636, 0.3818, 0.7447], ["Zn", 0.7053, 0.1362, 0.9841], ["Zn", 0.4202, 0.4387, 0.7244], ["O", 0.6029, 0.9523, 0.2975], ["O", 0.764, 0.3382, 0.5437], ["Zn", 0.0364, 0.8107, 0.1788], ["Zn", 0.7651, 0.953, 0.3814], ["O", 0.5664, 0.2961, 0.4493], ["O", 0.2756, 0.9326, 0.6577], ["O", 0.1591, 0.7983, 0.0451], ["O", 0.5224, 0.6849, 0.973], ["O", 0.2214, 0.2697, 0.1922], ["O", 0.9672, 0.9209, 0.0759], ["O", 0.3043, 0.3122, 0.6932], ["O", 0.4136, 0.6085, 0.6827], ["O", 0.5769, 0.7577, 0.1744], ["Si", 0.7804, 0.7089, 0.6016], ["Si", 0.787, 0.5053, 0.0348], ["O", 0.3525, 0.8605, 0.2808], ["O", 0.9212, 0.0958, 0.6675], ["Zn", 0.2554, 0.9565, 0.2083], ["O", 0.8425, 0.9399, 0.8103], ["Si", 0.4115, 0.3399, 0.9861], ["O", 0.9295, 0.2005, 0.4747], ["Si", 0.3004, 0.5493, 0.1102], ["Si", 0.9826, 0.1803, 0.9704], ["Zn", 0.7105, 0.5153, 0.688], ["Si", 0.8934, 0.3844, 0.8376], ["O", 0.0036, 0.073, 0.8845], ["O", 0.2132, 0.1233, 0.7422], ["O", 0.4452, 0.1359, 0.7651], ["O", 0.3113, 0.2455, 0.9851], ["Si", 0.8714, 0.0093, 0.1165], ["O", 0.8037, 0.5758, 0.3465], ["O", 0.5758, 0.4032, 0.6502], ["Si", 0.2632, 0.3657, 0.2826], ["Si", 0.6192, 0.3246, 0.1321], ["O", 0.2768, 0.7114, 0.8622]]}, "structure_after_r2scan": {"lattice_angstrom": [[11.598, -0.082, 0.319], [-0.082, 11.773, -0.07], [0.319, -0.07, 11.879]], "sites_fractional": [["Si", 0.8773, 0.318, 0.4622], ["O", 0.0589, 0.9322, 0.7266], ["Si", 0.8794, 0.4813, 0.2857], ["O", 0.3624, 0.1191, 0.5735], ["O", 0.6165, 0.1729, 0.6363], ["O", 0.0324, 0.4627, 0.7598], ["O", 0.1584, 0.5927, 0.0448], ["Si", 0.5092, 0.391, 0.3797], ["O", 0.0156, 0.5011, 0.3071], ["Si", 0.6008, 0.8059, 0.2876], ["O", 0.3636, 0.638, 0.1254], ["O", 0.9896, 0.9807, 0.4645], ["O", 0.3127, 0.4529, 0.9943], ["O", 0.6851, 0.7836, 0.8632], ["Zn", 0.6477, 0.3732, 0.8458], ["O", 0.6929, 0.4025, 0.0464], ["O", 0.6026, 0.393, 0.2673], ["O", 0.1299, 0.574, 0.4839], ["O", 0.7732, 0.0299, 0.5074], ["O", 0.1871, 0.683, 0.6618], ["O", 0.8716, 0.6442, 0.6745], ["O", 0.2975, 0.5153, 0.7497], ["O", 0.6807, 0.6278, 0.5809], ["O", 0.2132, 0.0028, 0.4593], ["O", 0.2499, 0.4681, 0.2094], ["Si", 0.6498, 0.6597, 0.9168], ["Zn", 0.0108, 0.6374, 0.7466], ["O", 0.8153, 0.0507, 0.2426], ["Si", 0.1075, 0.9218, 0.4192], ["Si", 0.7157, 0.886, 0.7772], ["Zn", 0.1118, 0.9674, 0.0014], ["O", 0.975, 0.4087, 0.5043], ["Zn", 0.6387, 0.0618, 0.1989], ["O", 0.4184, 0.9159, 0.4823], ["O", 0.6176, 0.9852, 0.7745], ["O", 0.8059, 0.3885, 0.7652], ["Si", 0.3195, 0.9929, 0.5395], ["Si", 0.0758, 0.4654, 0.4208], ["O", 0.3171, 0.708, 0.4719], ["O", 0.4807, 0.3597, 0.8755], ["O", 0.7333, 0.6267, 0.02], ["Si", 0.5814, 0.1181, 0.7578], ["Si", 0.3329, 0.1693, 0.7001], ["O", 0.1032, 0.2014, 0.0291], ["Zn", 0.3354, 0.8541, 0.9291], ["O", 0.2228, 0.9443, 0.8732], ["O", 0.848, 0.3553, 0.335], ["O", 0.038, 0.6982, 0.8867], ["Si", 0.4626, 0.7302, 0.0877], ["O", 0.1229, 0.9108, 0.2844], ["Si", 0.8415, 0.7089, 0.3502], ["O", 0.4081, 0.8531, 0.0612], ["O", 0.9491, 0.7258, 0.2669], ["O", 0.6477, 0.1941, 0.8515], ["Si", 0.3973, 0.803, 0.4057], ["Si", 0.1893, 0.976, 0.7489], ["Si", 0.6276, 0.2952, 0.5747], ["Zn", 0.5168, 0.6237, 0.551], ["Si", 0.2266, 0.1795, 0.0869], ["Si", 0.1857, 0.6935, 0.5222], ["O", 0.6293, 0.2051, 0.1294], ["O", 0.8792, 0.1581, 0.0457], ["Si", 0.3026, 0.652, 0.7372], ["Si", 0.1453, 0.6994, 0.9613], ["Si", 0.9496, 0.0111, 0.7653], ["O", 0.9683, 0.2883, 0.8784], ["O", 0.4755, 0.3606, 0.0983], ["O", 0.8549, 0.7512, 0.479], ["O", 0.491, 0.5063, 0.446], ["O", 0.1129, 0.8001, 0.4849], ["O", 0.7372, 0.7904, 0.3091], ["O", 0.1732, 0.3711, 0.3914], ["O", 0.5276, 0.7489, 0.3954], ["O", 0.7402, 0.8331, 0.6532], ["O", 0.2324, 0.0432, 0.0973], ["O", 0.7295, 0.9991, 0.055], ["O", 0.6504, 0.5531, 0.8317], ["O", 0.3903, 0.339, 0.3298], ["O", 0.8581, 0.4934, 0.1549], ["Si", 0.9016, 0.0717, 0.5244], ["O", 0.8887, 0.4846, 0.9411], ["Zn", 0.1796, 0.4005, 0.7359], ["Zn", 0.698, 0.1383, 0.9832], ["Zn", 0.433, 0.4209, 0.733], ["O", 0.5937, 0.9435, 0.295], ["O", 0.7619, 0.3282, 0.543], ["Zn", 0.026, 0.8308, 0.1789], ["Zn", 0.7523, 0.9649, 0.3705], ["O", 0.5566, 0.2923, 0.4618], ["O", 0.2776, 0.9229, 0.6538], ["O", 0.1512, 0.8091, 0.0478], ["O", 0.5202, 0.6777, 0.9716], ["O", 0.2307, 0.2449, 0.2072], ["O", 0.9639, 0.9538, 0.0863], ["O", 0.3087, 0.3036, 0.7027], ["O", 0.4244, 0.687, 0.6803], ["O", 0.5654, 0.7444, 0.1738], ["Si", 0.7881, 0.7156, 0.5969], ["Si", 0.7925, 0.506, 0.0412], ["O", 0.3584, 0.8316, 0.285], ["O", 0.9237, 0.0892, 0.6599], ["Zn", 0.275, 0.9183, 0.1907], ["O", 0.8356, 0.9464, 0.8144], ["Si", 0.4009, 0.3482, 0.9884], ["O", 0.9311, 0.1938, 0.4663], ["Si", 0.2722, 0.5391, 0.0954], ["Si", 0.9898, 0.1859, 0.9593], ["Zn", 0.7336, 0.5144, 0.6853], ["Si", 0.9217, 0.4069, 0.8316], ["O", 0.0032, 0.0753, 0.8756], ["O", 0.2082, 0.1134, 0.7417], ["O", 0.4401, 0.1285, 0.7741], ["O", 0.3268, 0.2297, 0.9991], ["Si", 0.8522, 0.0318, 0.1115], ["O", 0.8014, 0.5758, 0.3533], ["O", 0.5856, 0.3947, 0.6648], ["Si", 0.2644, 0.3553, 0.2837], ["Si", 0.6023, 0.34, 0.1417], ["O", 0.2675, 0.7074, 0.8677]]}, "run_times": ["r²SCAN and HSE06 on the channel's crystal in our DFT code (8 atoms): 9 s on 16 vCPUs (AMD EPYC).", "melt, quench and vibrations of the glass with PET-MAD, 6 runs (119 atoms): 2,493 to 3,565 s each on 4 vCPUs (AMD EPYC).", "r²SCAN relaxation of the glass in our DFT code, 6 runs (119 atoms): 314 to 859 s each on 16 vCPUs (AMD EPYC).", "levels of the glass in our DFT code, once with HSE06 and twice with dielectric-dependent PBE0, 6 runs (119 atoms): 268 to 503 s each on 16 vCPUs (AMD EPYC, Intel Xeon).", "melt and quench of the insulator on the channel with PET-MAD, 10 runs (247 atoms): 660 to 1,842 s each on 16 vCPUs (AMD EPYC, Intel Xeon).", "r²SCAN relaxation of the stack in our DFT code, 10 runs (247 atoms): 121 to 263 s each on 16 vCPUs (AMD EPYC, Intel Xeon)."]}